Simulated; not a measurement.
{"formula": "Fe4RhIr", "space_group": "C2/m", "property": "electric field gradients and quadrupole couplings", "method": {"name": "r²SCAN", "program": "dft", "known_error": "These runs use the DFT code's usual PAW data, as the ground state did."}, "notes": ["The gradients are for atoms at rest. Vzz is the tensor's principal value of largest size. A coupling is the size of eQVzz/h, for the isotope's tabulated quadrupole moment Q (Stone, IAEA, INDC(NDS)-0833, 2021). A site's number counts its element's sites in the structure's order.", "Spin–orbit coupling is left out, which can move the gradients at and beside Ir. In our tests it moved some heavy elements' by next to nothing, and Bi's in Bi₂Se₃ by over half.", "The gradients are those of the magnetic state, whose order, uneven filling of the orbitals or slight distortion can give a site a gradient or an asymmetry that the structure's symmetry forbids. Where it makes a site's atoms differ, the largest is given. An NQR line leaves out the hyperfine field of that order, which would split it.", "The remaining notes are on the crystal's structure and ground state.", "r²SCAN puts the magnetic metals Cr, Fe and Co too low in energy beside many of their compounds, so one that has been made can seem unstable, most of all where that element is among its competing phases.", "The magnetic orders were compared without spin–orbit coupling, which is strong on Rh and Ir, and can change which is lowest.", "r²SCAN can give a metal moments that are too large, or that the real one lacks, and can choose the wrong order."], "caution": "Some of these results are doubtful; see the notes after them.", "structure": {"cell": {"a": 9.503, "b": 2.926, "c": 5.861, "beta": 107.96}, "sites": [["Fe", "4i", 0.3295, 0, 0.1639], ["Fe", "4i", 0.3291, 0, 0.6653], ["Rh", "2a", 0, 0, 0], ["Ir", "2c", 0, 0, 0.5]], "relaxed_in": "r²SCAN", "starting_structure": "a calculated one from the Alexandria database"}, "values": {"sites": {"Fe1": {"Vzz_1e21_V_per_m2": 0.86, "asymmetry": 0.81}, "Fe2": {"Vzz_1e21_V_per_m2": -0.82, "asymmetry": 0.78}, "Rh": {"Vzz_1e21_V_per_m2": 1.31, "asymmetry": 0.04}, "Ir": {"Vzz_1e21_V_per_m2": 1.94, "asymmetry": 0.47, "Vzz_axis": "at 53° to its shortest bond (to Fe)", "isotope": "191Ir", "quadrupole_coupling_size_MHz": 38.3, "highest_NQR_line_MHz": 19.8}}}, "ground_state": {"method": "r²SCAN", "program": "dft", "energy_above_hull_meV_per_atom": 7, "magnetic_order": "ferromagnetic"}, "notes_on_the_results": {"notes": ["By Löwdin's projections in the DFT code, Ir's d orbitals hold 8.14 electrons, and dxy + dx²−y² − (dxz + dyz)/2 − dz² is −0.01, with z along the axis of Vzz. These counts move charge from anions to cations, so they compare only between sites with like neighbours, and to about 0.03 electron. A positive imbalance makes Vzz more positive, but uneven p orbitals, which aren't counted, often outweigh it.", "The gradient at Ir is less sure than the known error says.", "At Fe1, Fe2 and Rh, a coarser mesh of k-points may change the gradient by up to a quarter, or by 0.04 × 10²¹ V/m² where it is small.", "Where the asymmetry is near 1, Vzz's sign and axis say little."]}, "run_times": {"this_property": ["r²SCAN single point with electric field gradients (6 atoms, 5,670 k-points, spin-polarised): 98 s on 16 vCPUs (Intel Xeon).", "r²SCAN single point with electric field gradients on a coarser k-mesh as a check (6 atoms, 2,940 k-points, spin-polarised): 94 s on 16 vCPUs (Intel Xeon).", "r²SCAN single point (6 atoms, 1,152 k-points, spin-polarised): 50 s on 16 vCPUs (AMD EPYC).", "Together these used 65 vCPU-minutes."]}}